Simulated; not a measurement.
{"formula": "Au3InTiTe4", "space_group": "P-43m", "property": "piezoelectric response", "method": {"name": "r²SCAN+rVV10, from the Berry phases and stresses of strained cells, the Born charges and the vibrations at Γ, at 0 K, with the response to a field in r²SCAN", "program": "dft", "known_error": "In our tests of r²SCAN on three crystals like wurtzite, d₃₃ was 2 to 20% from the measured one, and a soft crystal's coefficients, or those whose electrons' and atoms' parts largely cancel, can be much further off."}, "notes": ["The coefficients are the independent ones of one domain, in Voigt's notation, with x along a and y in the plane of a and b. e is for a held strain, and d for a free crystal. Both change sign in the inverted crystal.", "The values leave out spin–orbit coupling.", "The remaining notes are on the crystal's structure and ground state.", "Without spin–orbit coupling, a narrow gap in r²SCAN+rVV10 of a compound of Sb, Te, Hg or Tl can be too wide as well as too narrow."], "values": {"largest_longitudinal_e_C_per_m2": null, "largest_longitudinal_d_pC_per_N": null, "largest_shear_d_pC_per_N": null, "size_of_hydrostatic_d_pC_per_N": null, "largest_longitudinal_g_mV_m_per_N": null, "largest_thickness_coupling_k2_percent": null, "largest_shear_thickness_coupling_k2_percent": null, "largest_clamped_film_e31f_C_per_m2": null, "largest_harvesting_figure_GPa": null, "e_C_per_m2": null, "d_pC_per_N": null}, "structure": {"cell": {"a": 6.53}, "sites": [["Au", "3c", 0, 0.5, 0.5], ["In", "1a", 0, 0, 0], ["Ti", "1b", 0.5, 0.5, 0.5], ["Te", "4e", 0.2669, 0.2669, 0.2669]], "relaxed_in": "r²SCAN+rVV10", "starting_structure": "a calculated one from the Open Quantum Materials Database"}, "ground_state": {"method": "r²SCAN+rVV10", "program": "dft", "energy_above_hull_meV_per_atom": 205, "magnetic_order": "none"}, "notes_on_the_results": {"notes": ["No reliable coefficients were found. With the atoms free, the lowest eigenvalue of the elastic constants, which counts a shear's constant twice, is −12.8 GPa, and still −6.7 GPa with the vibrations and strains stiffened by their likely error, so in this method the structure is mechanically unstable. The lowest eigenvalue belongs to the strain ε₆, with x along a and y in the plane of a and b. What the strained cells gave in r²SCAN+rVV10 follows. Those numbers are for a cell that is held in this shape, and don't count as results. Elastic constants, with the atoms free and no field: C₁₁ = 55.6, C₁₂ = 37.2 and C₄₄ = −6.4 GPa. Piezoelectric stress coefficient: e₁₄ = −0.33 C/m²."]}, "run_times": {"this_property": ["r²SCAN+rVV10 finite-difference Γ-point phonons with their ground state (9 atoms, 5×5×5 k-mesh): 64 s on 16 vCPUs (Intel Xeon).", "r²SCAN DFPT permittivity and Born charges with their ground state (9 atoms, 5×5×5 k-mesh, further k-points of its own for the field's response): 16 s on 16 vCPUs (Intel Xeon).", "r²SCAN+rVV10 single point with Berry-phase polarisation, 3 runs (9 atoms, 5×5×5 k-mesh): 18 to 34 s each on 4 vCPUs (Intel Xeon), summing to 84 s.", "Together these used 27 vCPU-minutes."]}}